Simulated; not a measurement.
{"property": "capture of carriers at a defect's level", "host": "β-Ga₂O₃", "formula": "Ga2O3", "space_group": "C2/m", "defect": "In on a site of Ga next to a vacancy of Ga", "symbol": "In_Ga–v_Ga", "level": "(-2/-3)", "lies_on": "site 1 of Ga's 2 kinds (4 O at a mean 1.84 Å in the crystal) and site 2 of Ga's 2 kinds (6 O at a mean 2.00 Å in the crystal)", "series": ["Capture at the levels of In_Ga–v_Ga in β-Ga₂O₃", "Capture at the (-2/-3) level of In_Ga in β-Ga₂O₃, alone and with a neighbouring defect", "Capture at the (-2/-3) level of v_Ga in β-Ga₂O₃, alone and with a neighbouring defect"], "method": "Every value is calculated by DFT, and not measured, in our plane-wave PAW DFT code. Each is under its method's name: the screened hybrid HSE06; DD-r²SCAN, which is r²SCAN with a share of 1/ε∞ = 0.265 of unscreened exact exchange; the middle-range hybrid HISS; or plain r²SCAN, whose gap is too narrow. The cell has 170 sites, on r²SCAN's lattice, with one mean-value k-point and smooth cutoffs centred on 510 eV (HSE06 and HISS) and 540 eV (DD-r²SCAN and r²SCAN). Each charge's start came from a search of many sites, shapes and spins in r²SCAN and HSE06, on an earlier build. HSE06 relaxed those starts. To find two states that a downhill path joins, one charge's structure is then given the other charge and relaxed. Each method relaxed both states at those spins, and followed each along the line through the minima, with closed shells kept unpolarised. Lower electronic states were searched for at both minima's structures, and not at the other points. The points take a looser SCF tolerance than the default, which moved a test's energy by under 0.2 meV. Where the carrier leaves its orbital on the defect, the difference of the two curves is extended as a straight line. Levels have Kumagai and Oba's correction (Phys. Rev. B 89, 195205), and count from that method's own band edges. The ions beyond the cell are added, as a second vibration that a point charge displaces, to the relaxation energies, Huang–Rhys factors, light, barriers and cross-sections. Cross-sections follow Alkauskas, Yan and Van de Walle (Phys. Rev. B 90, 075202), on each method's anharmonic curves. All take HSE06's electron–phonon coupling with the bands within 26 meV of the edge, uncorrected for the cell's charge, and a point charge's Sommerfeld factor at HSE06's harmonic mean mass. That analysis is by our own code. There is no spin–orbit coupling, dispersion term, vibrational entropy or narrowing of the gap by vibrations.", "lab_check": {"result": "This kind missed most of the marks that were set before it was compared with measurements. Only its levels passed. The figures are HSE06's, mostly for Si, Ge and GaN, and no gate oxide or silicon nitride was checked.", "levels": "Passed in HSE06 and DD-r²SCAN, and missed in the other two. 55 of 57 were found, and missed by 0.13 eV on average (10% of the gap), and by up to 0.67. DD-r²SCAN's missed by 0.13, HISS's by 0.18 and r²SCAN's by 0.28. Differences within a host missed by 0.14 eV, which is 90% of their mean size, though those over 0.2 eV had the right sign in 93% of pairs. The only three in oxides (Ga₂O₃ and ZnO) were all about 0.4 eV too shallow (34 to 71% of their depth). HSE06's gaps of GaN and AlN are 8% too narrow, and the other hybrids' 5 to 16% too wide. Oxides' gaps may be further off.", "relaxation_energies": "Missed. 20 were too large by 0.17 eV on average (53% of the measured mean), as an offset and not a factor, and the other hybrids' were larger still. In GaN about 0.07 eV of that comes from how the measured ones are defined. Changes within a host were good to 28%, and those over 0.1 eV had the right sign in 96% of pairs. Ten phonon energies were 37% too low, largely as they leave out the ions beyond the cell.", "light": "Missed. All 16 energies were too low, by 0.45 eV on average (17%; DD-r²SCAN's missed by 12% and HISS's by 11%) and by up to 1.3 in ZnO, though changes over 0.2 eV within a host all had the right sign. Ten widths in GaN were within 11% on average, but their order was unreliable.", "cross_sections": "Missed badly. 30 of 44 got a value. The 16 that release under three times their relaxation energy were off by a median factor of 10, and by up to 10⁵. The other 14 were off by a median factor of about 6,000, and by up to 10¹⁰ or more, nearly all too low, as were all 7 at attractive centres.", "barriers": "Missed. The cross-sections' own had a value for only 11, which missed by 0.02 eV on average, or as much as their size. Of the 16 classical barriers on the curves, 8 were under 0.1 eV, and the rest were 0.12 to 2.3 eV. So a high barrier or a small cross-section here doesn't show that the real capture is slow."}, "known_error": "A random sample, of 69 levels of 25 defects, was repeated in HSE06 in a cell about twice as large, at one k-point. In gaps over 2 eV the levels moved by 0.3% of the gap on average, the relaxation energies by 1.5% of their mean and the barriers by 5% of theirs. In narrower gaps those were 1.3%, 7% and 27%, the last mostly in a few cases. Cross-sections typically moved under twofold, but at worst by over 10⁵ (in Ge). By the later, fuller set of those repeats, about one in nine distances between the minima, and one in seven Huang–Rhys factors, moved by 10% or more. Searching 26 crossings in all coordinates changed their barriers by about 20% of their mean, and lowered 5 by over 0.1 eV. In a small cell, VASP's HSE06 repeated 172 sums of the two relaxation energies to 0.3% of their mean in the wider gaps, and to 0.5% in the narrower. In one more it ended in another electronic state, and was 55% higher. A barrier that rests on an extended curve is rough. Searching 61 defects again, with three times the random moves, found a lower state at 7 of their 183 stable charges (4%).", "definitions": "Q is the mass-weighted distance along the straight line from the higher charge's minimum (x = 0) to the lower's (x = 1). A charge's relaxation energy is its energy at the other's structure above its own minimum. Its phonon energy is from the cell's curvature along Q about that minimum, and its Huang–Rhys factor counts the phonons in its relaxation. A barrier on the curves is the least classical energy at which the two states meet, with the carrier at its band's edge. Tunnelling or a crossing off the line can make a real activation energy far lower, and a repulsive centre's field adds to it. Marcus's is (released − λ)²/4λ, for the mean relaxation energy λ, where the two are within twofold. A capture is inverted if it releases more than the final charge's relaxation energy. Light's energies are vertical ones, between the level and that band's edge. They're given where they lie in the gap and both charges keep the carrier on the defect, and don't show that it glows. A width is at half height, for a Gaussian. It takes one vibration along the line for all those in the cell, and so is narrower than they would give wherever soft and stiff ones both take part. A cross-section is for direct capture by many phonons alone, into one final structure, and is the coefficient over √(3kT/m), with the density-of-states mass. It leaves out capture through excited or hydrogen-like states, other vibrations, Auger capture and light, so a real one can be far larger. The carrier is taken to be in its band, though many oxides trap holes by themselves. A host's atom between the sites, with an empty site beside it, has sometimes just swung aside by about 1 Å, with its bonds whole. A small v is a vacancy.", "notes_with_values_in_HSE06_unless_they_name_another_method": ["In this host HSE06 traps a hole with no defect, about 0.24 eV from its band's edge. So a defect binds one only by as much as its level is deeper than that.", "Some of these results are doubtful; see the notes after them."], "band_gap_eV": {"HSE06": 4.21, "DD-r²SCAN": 5.54, "HISS": 5.39, "r²SCAN": 3.02}, "level_above_valence_band_eV": {"HSE06": 2.3, "DD-r²SCAN": 3.14, "HISS": 2.97, "r²SCAN": 1.44}, "distance_between_the_minima_u½Å": {"HSE06": 2.43, "DD-r²SCAN": 2.44, "HISS": 2.52, "r²SCAN": 2.29}, "longest_move_of_an_atom_Å": {"HSE06": 0.17, "DD-r²SCAN": 0.18, "HISS": 0.18, "r²SCAN": 0.16}, "part_of_each_relaxation_energy_from_ions_beyond_the_cell_eV": 0.3, "states": [{"charge": -2, "net_spin_μB": 1, "structure_in_HSE06": "One Ga lies between the sites, with 6 O at 1.87 to 2.19 Å. One Ga lies between the sites, with 6 O at 1.93 to 2.05 Å. One In lies on a 6-fold site of Ga, with 6 O at 2.07 to 2.23 Å. A 4-fold site of Ga is empty, 2.03 Å from the Ga, 1.93 Å from the Ga and 3.13 Å from the In. A 4-fold site of Ga is empty, 1.59 Å from the Ga, 4.57 Å from the Ga and 6.54 Å from the In. A 4-fold site of Ga is empty, 4.68 Å from the Ga, 1.68 Å from the Ga and 5.27 Å from the In.", "relaxation_energy_eV": {"HSE06": 1.22, "DD-r²SCAN": 1.33, "HISS": 1.39, "r²SCAN": 0.81}, "phonon_energy_meV": {"HSE06": 36, "DD-r²SCAN": 37, "HISS": 37, "r²SCAN": 34}, "Huang_Rhys_factor": {"HSE06": 29.0, "DD-r²SCAN": 31.0, "HISS": 33.0, "r²SCAN": 19.0}}, {"charge": -3, "net_spin_μB": 0, "structure_in_HSE06": "One Ga lies between the sites, with 6 O at 1.87 to 2.19 Å. One Ga lies between the sites, with 6 O at 1.92 to 2.08 Å. One In lies on a 6-fold site of Ga, with 6 O at 2.07 to 2.23 Å. A 4-fold site of Ga is empty, 2.03 Å from the Ga, 1.95 Å from the Ga and 3.13 Å from the In. A 4-fold site of Ga is empty, 1.60 Å from the Ga, 4.58 Å from the Ga and 6.53 Å from the In. A 4-fold site of Ga is empty, 4.68 Å from the Ga, 1.66 Å from the Ga and 5.27 Å from the In.", "relaxation_energy_eV": {"HSE06": 1.3, "DD-r²SCAN": 1.38, "HISS": 1.43, "r²SCAN": 1.16}, "phonon_energy_meV": {"HSE06": 40, "DD-r²SCAN": 41, "HISS": 41, "r²SCAN": 39}, "Huang_Rhys_factor": {"HSE06": 29.0, "DD-r²SCAN": 30.0, "HISS": 31.0, "r²SCAN": 26.0}}], "electron_capture": {"reaction": "In_Ga–v_Ga(-2) + e⁻ → In_Ga–v_Ga(-3)", "centre": "repulsive", "energy_released_eV": {"HSE06": 1.91, "DD-r²SCAN": 2.4, "HISS": 2.42, "r²SCAN": 1.58}, "barrier_on_the_curves_eV": {"HSE06": 0.07, "r²SCAN": 0.04}, "Marcus's_barrier_eV": {"HSE06": 0.08, "DD-r²SCAN": 0.2, "HISS": 0.18, "r²SCAN": 0.09}, "emitted_light_eV": {"HSE06": 0.61, "DD-r²SCAN": 1.03, "HISS": 0.99, "r²SCAN": 0.42}, "its_width_at_0_K_eV": {"DD-r²SCAN": 0.59, "HISS": 0.6}, "absorbed_light_that_frees_the_carrier_eV": {"HSE06": 3.13, "DD-r²SCAN": 3.73, "HISS": 3.81, "r²SCAN": 2.39}, "direct_multiphonon_cross_section_at_300_K_cm²": {"HSE06": 1.1e-19, "DD-r²SCAN": 5.2e-21, "HISS": 8.3e-21, "r²SCAN": 2.6e-19}, "its_range_among_the_hybrids_in_decades": 1.3, "in_HSE06": {"coupling_eV_per_u½Å": 0.0091, "coupling_taken_at": "In_Ga–v_Ga(-3)", "Sommerfeld_factor_at_300_K": 0.0013, "coefficient_at_300_K_cm³_per_s": 2.5e-12, "cross_section_cm²": {"150 K": 9.4e-21, "450 K": 4e-19}, "its_activation_energy_near_300_K_eV": 0.09}}, "hole_capture": {"reaction": "In_Ga–v_Ga(-3) + h⁺ → In_Ga–v_Ga(-2)", "centre": "attractive", "energy_released_eV": {"HSE06": 2.3, "DD-r²SCAN": 3.14, "HISS": 2.97, "r²SCAN": 1.44}, "barrier_rests_on_an_extended_curve_in": "HSE06, DD-r²SCAN and HISS", "Marcus's_barrier_eV": {"HSE06": 0.21, "DD-r²SCAN": 0.59, "HISS": 0.43, "r²SCAN": 0.05}, "emitted_light_eV": {"HSE06": 1.08, "DD-r²SCAN": 1.81, "HISS": 1.58, "r²SCAN": 0.63}, "its_width_at_0_K_eV": {"HSE06": 0.54, "DD-r²SCAN": 0.59, "HISS": 0.6, "r²SCAN": 0.41}, "absorbed_light_that_frees_the_carrier_eV": {"HSE06": 3.6, "DD-r²SCAN": 4.52, "HISS": 4.4, "r²SCAN": 2.6}, "doubts_on_the_cross_section": "An attractive centre often captures much faster through its hydrogen-like states. A value over 1.1e-14 cm² passes what s-wave scattering allows at 300 K, so it only shows that the capture is very fast.", "direct_multiphonon_cross_section_at_300_K_cm²": {"HSE06": 1.6e-15, "DD-r²SCAN": 2.2e-19, "HISS": 1.1e-17, "r²SCAN": 1.5e-14}, "its_range_among_the_hybrids_in_decades": 3.9, "in_HSE06": {"coupling_eV_per_u½Å": 0.023, "coupling_taken_at": "In_Ga–v_Ga(-2)", "Sommerfeld_factor_at_300_K": 84.0, "coefficient_at_300_K_cm³_per_s": 9.8e-09, "cross_section_cm²": {"150 K": 1e-15, "450 K": 3.4e-15}, "its_activation_energy_near_300_K_eV": 0.04}}, "agreement_between_methods": {"the_level_lies": {"in the gap's upper half": "HSE06, DD-r²SCAN and HISS", "in the gap's lower half": "r²SCAN"}, "the_lower_barrier_on_the_curves_is": {"the electron's": "HSE06, DD-r²SCAN, HISS and r²SCAN"}, "the_electron's_capture_is": {"inverted": "HSE06, DD-r²SCAN, HISS and r²SCAN"}, "the_hole's_capture_is": {"inverted": "HSE06, DD-r²SCAN, HISS and r²SCAN"}, "range_of_λ_among_the_hybrids_as_percent_of_its_mean": 11}, "atoms_in_HSE06": {"orbital_that_takes_the_carrier": "By Löwdin's projections at x = 0.5 and one k-point, which can make like atoms differ, it has 83% on O10 (mostly p), and 5% on the half of the atoms that is furthest from the defect.", "bonds_and_near_distances_that_change_most_Å_from_-2_to_-3": ["O14–Ga4 2.020 → 2.183", "O10–Ga5 1.978 → 1.820", "Ga5–O15 2.014 → 2.172", "Ga4–O10 1.972 → 1.816", "O13–Ga6 2.093 → 2.005", "Ga3–O12 2.099 → 2.012", "O10–O4 3.067 → 3.143", "O10–O5 3.044 → 3.115", "O4–O5 2.931 → 2.987"], "shortest_distances_between_a_vacancy's_neighbours_Å": ["O–O 2.75 → 2.74 (3.04 in the perfect crystal)", "O–O 2.90 → 2.89 (2.95 in the perfect crystal)", "O–O 2.90 → 2.90 (2.95 in the perfect crystal)", "O–O 2.91 → 2.90 (2.95 in the perfect crystal)", "O–O 2.91 → 2.91 (2.95 in the perfect crystal)", "O–O 2.92 → 2.92 (2.96 in the perfect crystal)"], "columns": "atom | place at x = 0, in Å from the defect's middle | move to x = 1, in Å | moments at x = 0 and 1, in μB | Bader charges likewise", "about_those_places": "The cell is periodic, and some of these atoms lie nearer to each other, or to the defect's middle, by their images in the next cell than by these places."}, "curves_in_HSE06": {"columns": "x | Q in u½Å | the cell's energy in eV above its own minimum, of In_Ga–v_Ga(-2) | of In_Ga–v_Ga(-3). Brackets mark a point that the curve leaves out, as one charge's electrons are changing their state there or before it, and a dash one that wasn't obtained.", "points": ["-1.68 | -4.06 | 2.616 | 6.328", "-1.24 | -3.00 | 1.407 | 4.569", "-0.81 | -1.97 | 0.600 | 3.085", "-0.39 | -0.94 | 0.138 | 1.875", "0.00 | 0.00 | 0.000 | 1.006", "0.25 | 0.61 | 0.057 | 0.580", "0.50 | 1.21 | 0.231 | 0.264", "0.75 | 1.82 | 0.522 | 0.068", "1.00 | 2.43 | 0.923 | 0.000", "1.36 | 3.30 | (1.510) | 0.153", "1.71 | 4.15 | – | 0.618", "2.05 | 4.97 | – | 1.421", "2.39 | 5.80 | – | 2.625"]}, "host_crystal": {"primitive_cell_Å": ["0.0000 3.0398 0.0000", "-1.3888 0.0000 5.6410", "6.1283 -1.5199 0.0022"], "supercell_matrix": [[-2, -2, -1], [-4, 1, 0], [1, -1, -2]], "nearest_image_Å": 12.6, "means_over_directions_in_r²SCAN": {"optical_permittivity": 3.78, "static_permittivity": 11.0, "mean_longitudinal_optical_phonon_meV": 80}, "masses_of_one_band_and_valley_in_HSE06": {"electron": {"density_of_states": 0.27, "harmonic_mean": 0.27}, "hole": {"density_of_states": 3.7, "harmonic_mean": 3.6}}}, "notes_on_the_results": {"notes_with_values_in_HSE06_unless_they_name_another_method": ["In HSE06, DD-r²SCAN, HISS and r²SCAN the charge correction of In_Ga–v_Ga(-3) is large or fits poorly, so the level is less sure."]}, "run_times": ["HSE06 relaxation and search for lower electronic states in our DFT code, 3 runs (169 atoms): 19 to 30 s each on one H100.", "HSE06 in our DFT code: both charges' relaxations, the points of both curves, and the searches for lower electronic states (169 atoms): 216 s on one H100.", "HSE06 relaxation of the perfect supercell, and band edges in the primitive cell, in our DFT code (170 atoms): 19 s on one H200.", "HSE06 electron–phonon couplings with the band edges in our DFT code (169 atoms): 189 s on one H100.", "DD-r²SCAN in our DFT code: both charges' relaxations, the points of both curves, and the searches for lower electronic states (169 atoms): 268 s on one H100.", "DD-r²SCAN relaxation of the perfect supercell, and band edges in the primitive cell, in our DFT code (170 atoms): 17 s on one H200.", "HISS in our DFT code: both charges' relaxations, the points of both curves, and the searches for lower electronic states (169 atoms): 267 s on one H100.", "HISS relaxation of the perfect supercell, and band edges in the primitive cell, in our DFT code (170 atoms): 51 s on one H200.", "r²SCAN in our DFT code: both charges' relaxations, the points of both curves, and the searches for lower electronic states (169 atoms): 909 s on 32 vCPUs (AMD EPYC 9755).", "r²SCAN relaxation of the perfect supercell, and band edges in the primitive cell, in our DFT code (170 atoms): 20 s on 32 vCPUs (AMD EPYC)."]}